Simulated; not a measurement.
{"formula": "Cs3O", "space_group": "P6_3/mcm", "property": "relaxed structure and formation energy", "method": {"name": "r²SCAN+rVV10", "program": "dft", "known_error": "On crystals of molecules or chains in our tests, it missed measured formation enthalpies by 0.07 eV per atom and volumes by 3% on average. Its competing phases and elements may have used any of our builds. Put on one zero, their energies agreed within 0.13 meV per atom in nine of ten, but about one magnetic run in fifty ended in another state."}, "notes": ["A learned potential took the relaxation's first steps, and DFT finished it. No distortion of lower symmetry was looked for, except any that an order of spins or orbitals brings, so the crystal may be unstable against one.", "The states at the Fermi level are averaged over about 0.1 eV.", "The formation energy is relative to bcc Cs and O₂ molecules."], "structure": {"cell": {"a": 8.669, "c": 7.333}, "sites": [["Cs", "6g", 0.2501, 0, 0.25], ["O", "2b", 0, 0, 0]], "relaxed_in": "r²SCAN+rVV10", "before_relaxation": {"source": "a calculated one from the Materials Project", "space_group": "P6_3/mcm", "cell": {"a": 8.907, "c": 7.438}, "sites": [["Cs", "6g", 0.2451, 0, 0.25], ["O", "2b", 0, 0, 0]]}}, "values": {"formation_energy_eV_per_atom": -0.923, "cohesive_energy_eV_per_atom": 2.22, "band_gap_eV": 0.0, "states_at_fermi_level_per_eV_per_atom": 0.29, "unenhanced_sommerfeld_coefficient_mJ_per_K2_per_mol_of_atoms": 0.69, "density_g_per_cm3": 2.89, "volume_Å3_per_atom": 59.66, "magnetic_order": "antiferromagnetic", "kind_of_order_is_decided_in_this_method": true, "net_moment_μB_per_formula_unit": 0.0, "dimensions_of_bonding": 1, "is_polar": false, "nearest_neighbours_Å": {"Cs–O": 2.84}, "neighbours": {"Cs": "2 O at 2.84 Å (80° apart)", "O": "6 Cs at 2.84 Å [OCs₆ octahedron, angles 83 to 97°]"}, "shortest_distances_of_other_pairs_Å": {"Cs–Cs": 3.76}, "energy_above_hull_meV_per_atom": null}, "notes_on_the_results": {"notes": ["The energy above the hull has no value, since the competing phases weren't searched for spins that no one atom holds, which could lower them too. Nor were the elements, so the formation energy may be too low. In a separate calculation of its elastic constants at 0 K, without spin, a strain lowered the structure's energy, so it came out mechanically unstable. These values are for it undistorted.", "The strongest bonds, judged by their lengths, form chains, and the shortest contact between those is Cs–Cs at 5.68 Å.", "The spin density's absolute value adds up to 0.56 μB per formula unit, and the moments within atomic spheres, without their signs, to 0.02. Before it's relaxed, this state lies 6.1 meV per atom below the one without spin. DFT often gives a metal weak moments that the real one lacks, so this one's may not be real.", "In its magnetic order, a distortion strains the crystal by up to 2.2% and shifts atoms by up to 0.04 Å, which is averaged out in the structure that is given. Before that averaging, 2/3 of Cs has 2 O at 2.85 Å and 1/3 has 2 O at 2.82 Å.", "It has no gap, as the valence and conduction bands overlap, by at least 0.26 eV."]}, "run_times": {"relaxation_and_ground_state": ["r²SCAN+rVV10 single point, 21 runs: from 7 s (8 atoms, 80 k-points, light settings) to 2.4 min (16 atoms, 126 k-points, spin-polarised) on 4 vCPUs, summing to 18 min.", "r²SCAN+rVV10 relaxation, 3 runs: from 9 s (8 atoms, 5×5×5 k-mesh, 5 steps) to 1.9 min (16 atoms, 126 k-points, spin-polarised, 7 steps) on 16 vCPUs, summing to 2.3 min.", "r²SCAN+rVV10 single point with band energies, 2 runs (16 atoms, 126 k-points, spin-polarised): 48 s (bands at 24 k-points) and 2.2 min (bands at 86 k-points) on 16 vCPUs (Intel Xeon).", "r²SCAN+rVV10 single point with band energies (16 atoms, 126 k-points, bands at 20 k-points, spin-polarised): 7.5 min on 4 vCPUs (Intel Xeon).", "Together these used 3.1 vCPU-hours."]}}